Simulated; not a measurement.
{"formula": "Pb5Zr4TiO15", "space_group": "Cm", "property": "Seebeck coefficient against doping and temperature", "of": {"carriers": "electrons"}, "method": {"name": "Boltzmann equation at a constant relaxation time, on HSE06's bands with spin–orbit coupling, as our own script fitted them to its levels and r²SCAN's", "program": "The DFT code and BoltzTraP2 26.3.1", "known_error": "In our only tests with gaps over 1 eV in r²SCAN, on three oxides and TiCoSb, whose gaps reach 2.2 eV, it fell short of all 14 measured coefficients, typically by a third. Our checks add no k-points between the lines that a note describes, so a value can occasionally be off by several times what they show, above all where many bands cross near an edge, as in a supercell."}, "notes": ["Each mass is that of one parabolic band with as many electrons and the same conductivity or Seebeck coefficient.", "The values without an axis are for grains of all orientations side by side. In so low a symmetry the axes are the conductivity's principal ones, which are found anew at each doping and temperature.", "While one sign of carrier conducts, the coefficient depends on how the relaxation time changes with energy, and not on its length. The second set of values has scattering in proportion to the density of states, which in doped crystals missed measurements by more, nearly always falling short, and sometimes had the wrong sign.", "The highest power factor is sought among the dopings of 10¹⁷ to 10²¹ per cm³ that give the coefficient the carriers' own sign, and leave the Fermi level within 0.5 eV of the gap.", "Doping only moves the Fermi level in the static crystal's bands, which is crude at 10²¹ per cm³. Phonon drag and polarons are left out, and whether the crystal can be so doped or so heated isn't calculated.", "The remaining notes are on the crystal's structure and ground state.", "In a wide-gap oxide of Ti, V, Nb, Ta, Mo or W, the gap in r²SCAN is typically 0 to 15% below the measured edge of absorption, by our tests.", "With spin–orbit coupling a gap in r²SCAN is usually too narrow, so it needn't be nearer the real one than the gap without."], "values": {"net_doping_per_cm3": [1e+18, 1e+19, 1e+20, 1e+21], "seebeck_coefficient_microvolt_per_K": {"300 K": [-487, -292, -118, -31], "600 K": [-574, -376, -187, -57], "900 K": [-626, -428, -235, -81]}, "seebeck_coefficient_with_scattering_by_density_of_states_microvolt_per_K": {"300 K": [-419, -228, -74, -3], "600 K": [-515, -318, -136, -8], "900 K": [-568, -370, -179, -21]}, "seebeck_coefficient_by_axis_microvolt_per_K": {"best conducting": {"300 K": [-464, -304, -131, -31], "600 K": [-592, -395, -205, -58], "900 K": [-643, -445, -251, -83]}, "second": {"300 K": [-500, -269, -123, -28], "600 K": [-587, -389, -200, -54], "900 K": [-638, -440, -245, -80]}, "third": {"300 K": [-500, -304, -95, -49], "600 K": [-531, -333, -135, -61], "900 K": [-573, -375, -180, -74]}}, "conductivity_over_relaxation_time_1e18_per_ohm_m_s": {"300 K": [0.054, 0.54, 5.0, 28], "600 K": [0.047, 0.46, 4.3, 27], "900 K": [0.039, 0.39, 3.7, 25]}, "conductivity_over_relaxation_time_by_axis_1e18_per_ohm_m_s": {"best conducting": {"300 K": [0.058, 0.58, 5.9, 46], "600 K": [0.056, 0.56, 5.5, 43], "900 K": [0.052, 0.51, 5.0, 39]}, "second": {"300 K": [0.057, 0.57, 4.9, 34], "600 K": [0.045, 0.45, 4.4, 32], "900 K": [0.041, 0.4, 3.9, 28]}, "third": {"300 K": [0.046, 0.47, 4.4, 5.2], "600 K": [0.038, 0.37, 3.0, 7.0], "900 K": [0.025, 0.25, 2.1, 7.8]}}, "fermi_level_above_the_conduction_band_bottom_eV": {"300 K": [-0.08, -0.01, 0.08, 0.31], "600 K": [-0.22, -0.1, 0.04, 0.3], "900 K": [-0.38, -0.2, -0.01, 0.27]}, "conductivity_mass_in_electron_masses": {"300 K": [0.52, 0.52, 0.56, 0.99], "600 K": [0.61, 0.61, 0.65, 1.0], "900 K": [0.72, 0.72, 0.76, 1.1]}, "seebeck_mass_in_electron_masses": {"300 K": [0.95, 0.95, 0.95, 1.0], "600 K": [0.93, 0.93, 0.92, 0.96], "900 K": [0.93, 0.93, 0.93, 0.94]}, "highest_power_factor_over_relaxation_time_1e10_W_per_m_K2_s": {"300 K": 7.3, "600 K": 15, "900 K": 23}, "doping_at_that_power_factor_per_cm3": {"300 K": 6e+19, "600 K": 1e+20, "900 K": 3e+20}, "seebeck_coefficient_at_that_power_factor_microvolt_per_K": {"300 K": -149, "600 K": -164, "900 K": -165}, "gap_of_these_bands_eV": 3.75}, "structure": {"cell": {"a": 5.959, "b": 5.865, "c": 20.567, "beta": 90.74}, "sites": [["Pb", "2a", 0, 0, 0], ["Pb", "2a", 0.0004, 0, 0.204], ["Pb", "2a", -0.0019, 0, 0.7963], ["Pb", "2a", -0.0017, 0, 0.408], ["Pb", "2a", 0.9945, 0, 0.5936], ["Zr", "2a", 0.4425, 0, 0.704], ["Zr", "2a", 0.4457, 0, 0.315], ["Zr", "2a", 0.4443, 0, 0.9077], ["Zr", "2a", 0.4455, 0, 0.1115], ["Ti", "2a", 0.468, 0, 0.5099], ["O", "2a", 0.3956, 0, 0.6049], ["O", "2a", 0.4003, 0, 0.0126], ["O", "2a", 0.4, 0, 0.421], ["O", "2a", 0.3993, 0, 0.8088], ["O", "2a", 0.402, 0, 0.2165], ["O", "4b", 0.1554, 0.2525, 0.5147], ["O", "4b", 0.1613, 0.2368, 0.7122], ["O", "4b", 0.1637, 0.2364, 0.1196], ["O", "4b", 0.1655, 0.2375, 0.3231], ["O", "4b", 0.1624, 0.2363, 0.9157]], "relaxed_in": "r²SCAN", "starting_structure": "a calculated one from the Materials Project"}, "ground_state": {"method": "r²SCAN", "program": "dft", "energy_above_hull_meV_per_atom": 34, "magnetic_order": "none"}, "notes_on_the_results": {"notes": ["The bands are r²SCAN's, corrected by a fit to HSE06's own levels at 36 k-points. Near the edges the fit misses a point that is left out of it by about 8 meV, on average.", "The bands have a gap of 3.75 eV, against a gap of 3.12 eV in r²SCAN with spin–orbit coupling.", "The sums count the calculated bands' states within 1.2 eV of the band edges, with BoltzTraP2's limit on the Fermi function's argument (fd._FD_XMAX) set to 60. For the second set, our script finds the mean squared velocity at each energy in bins of 0.005 meV, on up to eight randomly shifted k-meshes.", "BoltzTraP2 interpolated the bands from 2,128 k-points that symmetry leaves distinct, and misses further points near the edges by about 1 meV. The crystal's lattice planes lie up to 20.6 Å apart, so each k-point near a band edge was put on a line of 16 across the zone, at right angles to those planes. As a check, the sums were repeated with lines of half as many, and with a Fourier series that is smoother from one line to the next, each time with other random shifts. That changes the given tables of Seebeck coefficients and conductivities by 3% or less, with a coefficient's size taken as at least 86 μV/K and at most 500."]}, "run_times": {"this_property": ["r²SCAN+SOC single point with band energies, 9 runs (25 atoms, 32 k-points): from 27 s (bands at 6 k-points) to 81 s (bands at 53 k-points) on 16 vCPUs (AMD EPYC), summing to 9.1 min.", "Gaussian-process model of a hybrid's correction to the bands, 3 runs: 3 s each on 4 vCPUs (AMD EPYC), summing to 9 s.", "HSE06+SOC single point with band energies, 5 runs (25 atoms, 15 k-points, bands at 6 k-points, light settings): 2.2 to 2.7 min each on 32 vCPUs (AMD EPYC), summing to 13 min.", "r²SCAN+SOC single point with band energies, 28 runs (25 atoms, 32 k-points): from 93 s to 9.3 min (both of those: bands at 65 k-points) on 16 vCPUs (Intel Xeon), summing to 1.8 h.", "BoltzTraP2, band interpolation and Boltzmann transport, 2 runs (25 atoms, 36 bands, 2,128 irreducible k-points): 3.1 to 3.7 min each on 16 vCPUs (AMD EPYC).", "BoltzTraP2, band interpolation and Boltzmann transport (25 atoms, 36 bands, 1,072 irreducible k-points): 41 s on 4 vCPUs (Intel Xeon).", "Together these used 40 vCPU-hours."]}}